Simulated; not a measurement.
{"formula": "CsNaCeO3", "space_group": "P2_1/m", "property": "relaxed structure and formation energy", "method": {"name": "r²SCAN", "program": "dft", "known_error": "On oxides and halides in our tests, it missed measured formation enthalpies by 0.07 eV per atom and volumes by 1% on average. Its competing phases and elements may have used any of our builds. Put on one zero, their energies agreed within 0.13 meV per atom in nine of ten, but about one magnetic run in fifty ended in another state."}, "notes": ["A learned potential took the relaxation's first steps, and DFT finished it. No distortion of lower symmetry was looked for, except any that an order of spins or orbitals brings, so the crystal may be unstable against one.", "The hull is built from a list of measured and predicted phases of these elements, in the same method. Most of those were relaxed by a learned potential and then loosely by DFT, which in a few left the potential's cell as it was.", "A label such as O1 counts that element's sites, in the structure's order.", "The formation energy is relative to bcc Cs, bcc Na, fcc Ce and O₂ molecules.", "Our list of phases has no other structure of this formula, so none was compared.", "The gap in r²SCAN is typically 20 to 30% too narrow, by our tests."], "structure": {"cell": {"a": 7.28, "b": 3.672, "c": 9.654, "beta": 108.87}, "sites": [["Cs", "2e", 0.1346, 0.25, 0.1886], ["Na", "2e", 0.8403, 0.25, 0.451], ["Ce", "2e", 0.3742, 0.25, 0.8329], ["O", "2e", 0.0894, 0.25, 0.6737], ["O", "2e", 0.5498, 0.25, 0.2716], ["O", "2e", 0.6718, 0.25, 0.0209]], "relaxed_in": "r²SCAN", "before_relaxation": {"source": "a calculated one from the Alexandria database", "space_group": "P2_1/m", "cell": {"a": 7.322, "b": 3.703, "c": 9.822, "beta": 109.47}, "sites": [["Cs", "2e", 0.1327, 0.25, 0.191], ["Na", "2e", 0.8388, 0.25, 0.4492], ["Ce", "2e", 0.3769, 0.25, 0.834], ["O", "2e", 0.0897, 0.25, 0.6743], ["O", "2e", 0.5473, 0.25, 0.2684], ["O", "2e", 0.6709, 0.25, 0.0221]]}}, "values": {"formation_energy_eV_per_atom": -2.539, "energy_above_hull_meV_per_atom": 60, "cohesive_energy_eV_per_atom": 4.91, "band_gap_eV": 2.51, "gap_is_direct": false, "least_direct_gap_eV": 2.53, "density_g_per_cm3": 4.68, "volume_Å3_per_atom": 20.35, "magnetic_order": "none", "dimensions_of_bonding": 3, "is_polar": false, "nearest_neighbours_Å": {"Ce–O": 2.14, "Na–O": 2.26, "Cs–O": 2.87}, "neighbours": {"Cs": "6 O at 2.87 to 3.36 Å", "Na": "4 O (1 at 2.26, 1 at 2.32 and 2 at 2.34 Å) [NaO₄, with angles of 85, 103, 104 and 165°]", "Ce": "6 O at 2.14 to 2.40 Å [CeO₆ octahedron, uneven bonds, angles 75 to 109°]", "O1": "1 Ce at 2.14 Å, 3 Na (1 at 2.32 and 2 at 2.34 Å) and 2 Cs at 3.03 Å", "O2": "2 Ce at 2.25 Å, 1 Na at 2.26 Å and 1 Cs at 2.87 Å", "O3": "3 Ce (1 at 2.33 and 2 at 2.40 Å) and 3 Cs (1 at 3.23 and 2 at 3.36 Å)"}, "shortest_distances_of_other_pairs_Å": {"Na–Na": 2.87, "Na–Ce": 3.25, "Ce–Ce": 3.65, "Cs–Cs": 3.67, "Cs–Na": 3.81}, "lowest_mixture_of_other_formulas": [{"formula": "Cs2CeO3", "space_group": "Cmc2_1", "share_of_atoms": 0.5, "formation_energy_eV_per_atom": -2.525, "structure_is_from": "the Materials Project"}, {"formula": "Na2CeO3", "space_group": "C2/c", "share_of_atoms": 0.5, "formation_energy_eV_per_atom": -2.673, "structure_is_from": "the Materials Project"}], "energy_above_that_mixture_meV_per_atom": 60}, "notes_on_the_results": {"notes": ["Through its 4 O, Na shares edges with 2 Na and 2 Ce, and corners with 2 Na (Na–O–Na 103°) and 1 Ce. Through its 6 O, Ce shares edges with 2 Na and 4 Ce, and a corner with 1 Na. That count leaves out Cs.", "No moments survive from a start with parallel spins.", "The band gap is indirect, from a point near k = (0, 0.11, 0.5) to the zone-boundary point k = (0.5, 0, 0). The least direct gap lies at a point near k = (0, 0.07, 0.5). Here k is in the reciprocal axes of the conventional cell."]}, "run_times": {"relaxation_and_ground_state": ["The learned potential PET-MAD, first guess at the structure, which DFT may not use (12 atoms): 12 s on 4 vCPUs (Intel Xeon).", "r²SCAN single point, 2 runs (12 atoms): 12 s (36 k-points, spin-polarised) and 17 s (160 k-points) on 4 vCPUs (Intel Xeon).", "r²SCAN relaxation (12 atoms, 36 k-points, 5 steps): 17 s on 4 vCPUs (Intel Xeon).", "r²SCAN single point with band energies (12 atoms, 36 k-points, bands at 94 k-points): 9 s on 16 vCPUs (Intel Xeon).", "r²SCAN single point with band energies (12 atoms, 36 k-points, bands at 31 k-points): 10 s on 4 vCPUs (Intel Xeon).", "Together these used 6.9 vCPU-minutes."]}}